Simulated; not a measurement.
{"formula": "Tl3Mn2I8", "space_group": "C2/m", "property": "plasma frequency and Fermi velocity", "method": {"name": "r²SCAN+U+rVV10 (U = 1.7 eV on Mn)", "program": "The DFT code and BoltzTraP2 26.3.1", "known_error": "In our tests on 28 metals, its plasma frequencies missed the measured ones by 13% in the median and were mostly too high, most of all in the magnets Fe and FeSn, at 1.7 and 2.6 times the measured."}, "notes": ["BoltzTraP2 interpolated the bands from 306 irreducible k-points. The sums over the Fermi surface are at 300 K, without spin–orbit coupling. The plasma frequency is Drude's, unscreened. All electrons are taken to have one mean free path λ, which isn't calculated. Correlations that make electrons heavier are left out.", "These figures depend on the U, and this method can leave a real Mott insulator metallic.", "These are the figures of the magnetic order that is given, and can change much with that order.", "The remaining notes are on the crystal's structure and ground state.", "r²SCAN+U+rVV10 can choose the wrong magnetic order, or give one to a crystal that really has none."], "caution": "The crystal's structure or ground state is in some doubt; see the notes after the results.", "structure": {"cell": {"a": 15.444, "b": 9.844, "c": 7.546, "beta": 109.59}, "sites": [["Tl", "2a", 0, 0, 0], ["Tl", "4h", 0, 0.28, 0.5], ["Mn", "4i", 0.3138, 0, 0.8793], ["I", "4i", 0.1272, 0, 0.7002], ["I", "4i", 0.3424, 0, 0.2532], ["I", "8j", 0.1331, 0.2663, 0.2366]], "relaxed_in": "r²SCAN+U+rVV10 (U = 1.7 eV on Mn)", "starting_structure": "a calculated one from the Alexandria database"}, "values": {"plasma_frequency_eV": 1.11, "rms_fermi_velocity_1e5_m_per_s": 2.56, "resistivity_times_mean_free_path_1e-16_ohm_m2": 105, "lowest_plasma_frequency_eV": 0.56, "highest_plasma_frequency_eV": 1.42, "resistivity_times_mean_free_path_along_best_axis_1e-16_ohm_m2": 68.7, "resistivity_times_mean_free_path_along_worst_axis_1e-16_ohm_m2": 381, "spin_polarisation_of_current_percent": 60}, "ground_state": {"method": "r²SCAN+U+rVV10", "program": "dft", "energy_above_hull_meV_per_atom": 101, "magnetic_order": "ferromagnetic"}, "notes_on_the_results": {"notes": ["The plasma frequency is 1.42 eV at 5° from a, 1.17 along b and 0.56 at 5° from the normal to the ab plane, with a root mean square of 1.11.", "The resistivity times λ is 68.7 × 10⁻¹⁶ Ω m² at 5° from a, 88.3 along b and 381 at 5° from the normal to the ab plane, with a harmonic mean of 105.", "The mean plasma frequency is 0.99 eV for the majority spin and 0.50 eV for the minority spin, which add in squares. In these sums the two spins have 0.23 and 0.07 states per eV and atom, with root-mean-square velocities of 2.61 and 2.37 × 10⁵ m/s. With one relaxation time, the current's spin polarisation is 60%, in favour of the majority spin.", "The remaining notes are on the crystal's structure and ground state.", "The crystal comes out as a metal with its U, which suits insulators: a U favours moments, and an order of charges or orbitals that would open a gap can be missed."]}, "run_times": {"this_property": ["r²SCAN+U+rVV10 single point with band energies, 5 runs (13 atoms, 192 k-points, spin-polarised): from 59 s (bands at 45 k-points) to 2.5 min (bands at 320 k-points) on 16 vCPUs (Intel Xeon), summing to 9.5 min.", "BoltzTraP2, band interpolation and Boltzmann transport, 3 runs (13 atoms, 7 bands): from 3 s (45 irreducible k-points) to 4 s (306 irreducible k-points) on 4 vCPUs (AMD EPYC), summing to 11 s.", "Together these used 2.6 vCPU-hours."]}}